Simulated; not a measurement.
{"formula": "Tb3InS6", "space_group": "Pnnm", "property": "relaxed structure and formation energy", "method": {"name": "r²SCAN", "program": "our DFT code", "known_error": "On compounds of trivalent lanthanides with 4f in the core in our tests, it missed measured volumes by 1.5% and five formation enthalpies by 0.1 eV per atom on average. Its competing phases and elements may have used any of our builds. Put on one zero, their energies agreed within 0.13 meV per atom in nine of ten, but about one magnetic run in fifty ended in another state."}, "notes": ["The hull is built from a list of measured and predicted phases of these elements, in the same method. Most of those were relaxed by a learned potential and then loosely by DFT, which in a few left the potential's cell as it was.", "A label such as Tb1 counts that element's sites, in the structure's order.", "Tb is calculated as trivalent, with its 4f electrons held in the core, so their moment and levels are left out. Its PAW file is pslibrary's, regenerated with an added f projector that was set by agreement with VASP.", "Holding 4f in the core leaves false steps in formation energy from one lanthanide to the next. The energy above the hull mostly cancels these steps. A frozen 4f shell overstates the lanthanides' contraction. In our r²SCAN tests against measured cells, insulators' volumes were typically 2% too large with Pr or Nd and 1 to 2% too small with Dy to Tm, against 0.5% too large with Y, La or Lu.", "The gap in r²SCAN is typically 20 to 30% too narrow, by our tests."], "structure": {"cell": {"a": 13.525, "b": 16.493, "c": 3.856}, "sites": [["Tb", "4g", 0.2489, 0.1068, 0], ["Tb", "4g", 0.3106, 0.8539, 0], ["Tb", "4g", 0.4606, 0.2759, 0], ["In", "2a", 0, 0, 0], ["In", "2c", 0, 0.5, 0], ["S", "4g", 0.1122, 0.2536, 0], ["S", "4g", 0.1118, 0.8829, 0], ["S", "4g", 0.182, 0.7132, 0], ["S", "4g", 0.1917, 0.4796, 0], ["S", "4g", 0.4041, 0.5859, 0], ["S", "4g", 0.4798, 0.1046, 0]], "relaxed_in": "r²SCAN", "before_relaxation": {"source": "a calculated one from the Materials Project", "space_group": "P2_12_12", "cell": {"a": 13.471, "b": 16.658, "c": 3.878}, "sites": [["Tb", "4c", 0.0367, 0.2231, 0.2459], ["Tb", "4c", 0.1909, 0.6436, 0.2471], ["Tb", "4c", 0.2467, 0.3899, 0.237], ["In", "2a", 0, 0, 0.8952], ["In", "2b", 0, 0.5, 0.7466], ["S", "4c", 0.0208, 0.3945, 0.246], ["S", "4c", 0.1031, 0.9069, 0.2685], ["S", "4c", 0.1076, 0.115, 0.7481], ["S", "4c", 0.115, 0.7437, 0.7486], ["S", "4c", 0.1789, 0.2828, 0.7412], ["S", "4c", 0.1928, 0.5192, 0.7459]]}}, "values": {"formation_energy_eV_per_atom": -2.003, "energy_above_hull_meV_per_atom": 0, "band_gap_eV": 1.31, "gap_is_direct": true, "least_direct_gap_eV": 1.31, "density_g_per_cm3": 6.05, "volume_Å3_per_atom": 21.5, "magnetic_order_without_4f_moments": "none", "dimensions_of_bonding": 3, "is_polar": false, "nearest_neighbours_Å": {"In–S": 2.45, "Tb–S": 2.73}, "neighbours": {"Tb1": "8 S at 2.77 to 3.12 Å", "Tb2": "7 S at 2.73 to 2.92 Å", "Tb3": "8 S at 2.79 to 2.92 Å", "In1": "6 S (2 at 2.45 and 4 at 2.72 Å)", "In2": "6 S (4 at 2.60 and 2 at 2.61 Å) [InS₆ octahedron, angles 84 to 96°]", "S1 and S3": "5 Tb at 2.75 to 3.05 Å", "S2": "1 In at 2.45 Å and 3 Tb (1 at 2.73 and 2 at 2.79 Å)", "S4": "1 In at 2.61 Å and 4 Tb (2 at 2.83 and 2 at 2.96 Å)", "S5 and S6": "2 In at 2.60 to 2.72 Å and 3 Tb at 2.84 to 3.12 Å"}, "shortest_distances_of_other_pairs_Å": {"Tb–Tb": 3.76, "Tb–In": 3.8, "In–In": 3.86}, "lowest_mixture_of_other_formulas": [{"formula": "Tb2S3", "space_group": "Pnma", "share_of_atoms": 0.75, "formation_energy_eV_per_atom": -2.41, "structure_is_from": "the Materials Project"}, {"formula": "In2S3", "space_group": "I4_1/amd", "share_of_atoms": 0.25, "formation_energy_eV_per_atom": -0.767, "structure_is_from": "the Materials Project"}], "energy_above_that_mixture_meV_per_atom": -4}, "notes_on_the_results": {"notes": ["DFT reaches this structure both by itself and after a learned potential has taken the relaxation's first steps. No distortion of lower symmetry was looked for, except any that an order of spins or orbitals brings, so the crystal may be unstable against one.", "The crystal's relaxation began in space group P2_12_12 with 40 atoms in the primitive cell, and ended within 0.03 Å of the higher symmetry of space group Pnnm.", "Through its 8 S, Tb1 shares faces with 3 Tb, edges with 5 Tb and 3 In, and corners with 5 Tb and 2 In. Through its 7 S, Tb2 shares a face with 1 Tb, edges with 7 Tb and 2 In, and corners with 5 Tb and 1 In. Through its 8 S, Tb3 shares faces with 4 Tb, edges with 4 Tb and 2 In, and corners with 4 Tb and 2 In. Through its 6 S, In1 shares edges with 6 Tb and 2 In, and corners with 6 Tb. Through its 6 S, In2 shares edges with 8 Tb and 2 In, and corners with 4 Tb.", "The formation energy is relative to hcp Tb (taken without spin, though weak 5d moments would lower that metal by about 20 meV per atom in r²SCAN with 4f frozen), tetragonal In and orthorhombic S₈.", "No other structure of this formula was found to lie lower.", "The relaxed crystal is itself among the listed phases, one built by analogy with a form of Gd₃InS₆.", "No moments survive from a start with parallel spins.", "The band gap is direct, at Γ."]}, "run_times": {"relaxation_and_ground_state": ["The learned potential PET-OMat, first guess at the structure, which DFT may not use (40 atoms): 11 s on 4 vCPUs (AMD EPYC).", "Our DFT code, r²SCAN single point, 2 runs (40 atoms, 12 k-points, spin-polarised): 23 to 28 s each on 16 vCPUs (AMD EPYC).", "Our DFT code, r²SCAN relaxation, 4 runs (40 atoms): from 20 s (12 k-points, 5 steps) to 31 s (60 k-points, 2 steps) on 16 vCPUs (AMD EPYC), summing to 1.8 min.", "Our DFT code, r²SCAN single point with band energies, 2 runs (40 atoms, 12 k-points): 15 s (bands at 5 k-points) and 52 s (bands at 34 k-points) on 16 vCPUs (AMD EPYC).", "Together these used 60 vCPU-minutes."]}}